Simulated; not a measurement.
{"formula": "AgPd(IO3)3", "space_group": "P-1", "property": "Bader charges", "method": {"name": "r²SCAN, with Bader's analysis of the density", "program": "our DFT code", "known_error": "In our tests on over 100 crystals, our DFT code's and VASP's mean charges of an element differed by 0.01 e in the median, and by about 0.3 e at most, in perchlorates, where our DFT code's match a calculation with all the electrons."}, "notes": ["Sites are numbered by element in the order of the structure's list, and are given only where an element's atoms differ by 0.05 e or more.", "A Bader charge is not an oxidation state: in a salt it's usually smaller, and in an alloy it also counts how the atoms share the space.", "Our own script averages the atoms' charges, and gives any maximum of the density on a bond between two like atoms of a non-metal or metalloid to those atoms.", "The values leave out spin–orbit coupling.", "The remaining notes are on the crystal's structure and ground state.", "r²SCAN puts Cu's and Ag's filled d levels too high, so such a compound's gap is typically 0.8 to 1.5 eV too narrow, and can close."], "values": {"mean_charges_e": {"Ag": 0.75, "Pd": 0.98, "I": 2.66, "O": -1.08}, "charges_of_unlike_sites_e": {"O1": -1.06, "O2": -1.07, "O3": -1.04, "O4": -1.08, "O5": -1.06, "O6": -1.1, "O7": -1.11, "O8": -1.11, "O9": -1.11}, "mean_basin_volumes_Å3": {"Ag": 19.9, "Pd": 16.0, "I": 17.2, "O": 14.7}}, "structure": {"cell": {"a": 7.385, "b": 8.078, "c": 8.519, "alpha": 63.18, "beta": 76.7, "gamma": 82.74}, "sites": [["Ag", "2i", 0.3085, 0.164, 0.1635], ["Pd", "1a", 0, 0, 0], ["Pd", "1b", 0, 0, 0.5], ["I", "2i", 0.2588, 0.6448, 0.7632], ["I", "2i", 0.2815, 0.2054, 0.5992], ["I", "2i", 0.3045, 0.7114, 0.2145], ["O", "2i", 0.0817, 0.2222, 0.7703], ["O", "2i", 0.107, 0.861, 0.7236], ["O", "2i", 0.137, 0.2272, 0.438], ["O", "2i", 0.2198, 0.56, 0.0018], ["O", "2i", 0.2724, 0.9329, 0.014], ["O", "2i", 0.3253, 0.4466, 0.5065], ["O", "2i", 0.3319, 0.828, 0.3469], ["O", "2i", 0.4512, 0.3282, 0.8649], ["O", "2i", 0.4781, 0.764, 0.6874]], "relaxed_in": "r²SCAN", "starting_structure": "a measured one from the Crystallography Open Database"}, "ground_state": {"method": "r²SCAN", "program": "our DFT code", "energy_above_hull_meV_per_atom": 6, "magnetic_order": "none"}, "run_times": {"this_property": ["Our DFT code, r²SCAN single point with Bader charges (28 atoms, 100 k-points): 28 s on 16 vCPUs (AMD EPYC)."]}}